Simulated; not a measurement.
{"series": "Guests making the same hops into vacancies of amorphous W₂N: hop 3, between sites of W", "what_changes": "the guest", "about": "These values are gathered from the members' own records, and the series may have further members that aren't given here. A pair of members is compared in the methods that have both. The methods disagree on it if two put it in opposite orders, each by more than any stated margin, and it's otherwise too close to tell if one is within that margin. Signs are counted likewise. A percentage is null where the mean size is within the margin. Agreement between methods doesn't show that they're right.", "quantities": [{"quantity": "the energy of putting the guest on that site, against both elements, in eV", "methods_and_checks": ["Plane-wave PAW DFT, on paths that a learned potential proposed, in cells of 100 to 120 atoms that learned potentials quenched. The other methods are single points on them, and PBEsol's and RPBE's are scaled to their own volumes. This sort of host hasn't been checked. In metallic glasses, changes between guests in the main method's mean activation over the host's own atom missed those in measured activation energies of diffusion by 105% of their size. Sites differ, and one guest's barriers in one host scatter by a median 60% of their mean."], "members": [{"member": "Li", "r²SCAN": -0.08, "PBEsol": 0.06, "RPBE": -0.11}, {"member": "Be", "note": "With no vacancy beside it, the guest slid 1.0 Å off the site.", "r²SCAN": -0.13, "PBEsol": 0.15, "RPBE": -0.13}, {"member": "B", "note": "With no vacancy beside it, the guest slid 1.1 Å off the site.", "r²SCAN": 0.41, "PBEsol": 0.67, "RPBE": 0.34}, {"member": "Na", "r²SCAN": 1.37, "PBEsol": 1.87, "RPBE": 1.59}, {"member": "Mg", "r²SCAN": -0.16, "PBEsol": -0.03, "RPBE": -0.1}, {"member": "Al", "r²SCAN": -0.64, "PBEsol": -0.4, "RPBE": -0.55}, {"member": "Si", "note": "With no vacancy beside it, the guest slid 1.1 Å off the site.", "r²SCAN": -0.19, "PBEsol": -0.15, "RPBE": -0.12}, {"member": "P", "note": "With no vacancy beside it, the guest slid 1.2 Å off the site.", "r²SCAN": 0.39, "PBEsol": 0.49, "RPBE": 0.44}, {"member": "K", "r²SCAN": 3.88, "PBEsol": 4.17, "RPBE": 4.09}, {"member": "Ti", "r²SCAN": -1.86, "PBEsol": -1.72, "RPBE": -1.69}, {"member": "V", "r²SCAN": -0.9, "PBEsol": -0.8, "RPBE": -0.84}, {"member": "Cr"}, {"member": "Mn"}, {"member": "Fe"}, {"member": "Co"}, {"member": "Ni"}, {"member": "Cu", "r²SCAN": 0.58, "PBEsol": 0.76, "RPBE": 0.56}, {"member": "Zn", "r²SCAN": 0.36, "PBEsol": 0.5, "RPBE": 0.41}, {"member": "Ga", "r²SCAN": 0.15, "PBEsol": 0.32, "RPBE": 0.26}, {"member": "Ge", "r²SCAN": 0.92, "PBEsol": 0.8, "RPBE": 0.85}, {"member": "Y", "r²SCAN": -0.5, "PBEsol": -0.48, "RPBE": -0.4}, {"member": "Zr", "r²SCAN": -1.6, "PBEsol": -1.5, "RPBE": -1.45}, {"member": "Nb", "r²SCAN": -1.16, "PBEsol": -1.02, "RPBE": -1.04}, {"member": "Mo", "r²SCAN": -0.21, "PBEsol": -0.16, "RPBE": -0.18}, {"member": "Ru", "r²SCAN": 0.37, "PBEsol": 0.46, "RPBE": 0.36}, {"member": "Rh", "r²SCAN": -0.03, "PBEsol": 0.16, "RPBE": -0.01}, {"member": "Pd", "r²SCAN": 0.27, "PBEsol": 0.28, "RPBE": 0.21}, {"member": "Ag", "r²SCAN": 1.47, "PBEsol": 1.53, "RPBE": 1.47}, {"member": "In", "r²SCAN": 1.02, "PBEsol": 1.37, "RPBE": 1.31}, {"member": "Sn", "r²SCAN": 1.16, "PBEsol": 1.41, "RPBE": 1.32}, {"member": "Sb", "RPBE": 1.78}, {"member": "La", "r²SCAN": 0.74, "PBEsol": 0.81, "RPBE": 0.64}, {"member": "Hf", "r²SCAN": -1.71, "PBEsol": -1.58, "RPBE": -1.5}, {"member": "Ta", "r²SCAN": -1.21, "PBEsol": -1.07, "RPBE": -1.08}, {"member": "Re", "r²SCAN": 0.41, "PBEsol": 0.45, "RPBE": 0.43}, {"member": "Ir", "r²SCAN": 0.0, "PBEsol": 0.27, "RPBE": 0.0}, {"member": "Pt", "r²SCAN": 0.07, "PBEsol": 0.3, "RPBE": 0.07}, {"member": "Au", "r²SCAN": 1.1, "PBEsol": 1.16, "RPBE": 1.09}, {"member": "Bi", "r²SCAN": 2.92, "PBEsol": 2.84, "RPBE": 2.89}]}, {"quantity": "the guest's binding to the vacancy, positive where they attract, in eV", "methods_and_checks": ["Plane-wave PAW DFT, on paths that a learned potential proposed, in cells of 100 to 120 atoms that learned potentials quenched. The other methods are single points on them, and PBEsol's and RPBE's are scaled to their own volumes. This sort of host hasn't been checked. In metallic glasses, changes between guests in the main method's mean activation over the host's own atom missed those in measured activation energies of diffusion by 105% of their size. Sites differ, and one guest's barriers in one host scatter by a median 60% of their mean."], "members": [{"member": "Li", "r²SCAN": -0.08, "PBEsol": -0.2, "RPBE": -0.08}, {"member": "Be", "r²SCAN": 0.44, "PBEsol": 0.5, "RPBE": 0.51}, {"member": "B", "note": "Its record lists a doubt.", "r²SCAN": 0.02, "PBEsol": 0.11, "RPBE": 0.1}, {"member": "Na", "note": "The pair falls from its start with hardly any barrier, so that is no resting place."}, {"member": "Mg", "r²SCAN": 0.01, "PBEsol": -0.06, "RPBE": 0.03}, {"member": "Al", "r²SCAN": 0.09, "PBEsol": 0.16, "RPBE": 0.13}, {"member": "Si", "r²SCAN": 0.01, "PBEsol": 0.18, "RPBE": 0.07}, {"member": "P", "note": "Its record lists a doubt.", "r²SCAN": 0.77, "PBEsol": 0.93, "RPBE": 0.87}, {"member": "K", "note": "The pair falls from its start with hardly any barrier, so that is no resting place."}, {"member": "Ti", "r²SCAN": -0.12, "PBEsol": -0.1, "RPBE": -0.09}, {"member": "V", "r²SCAN": -0.09, "PBEsol": -0.15, "RPBE": -0.11}, {"member": "Cr"}, {"member": "Mn"}, {"member": "Fe"}, {"member": "Co"}, {"member": "Ni"}, {"member": "Cu", "r²SCAN": 0.14, "PBEsol": 0.16, "RPBE": 0.15}, {"member": "Zn", "r²SCAN": 0.19, "PBEsol": 0.15, "RPBE": 0.19}, {"member": "Ga", "note": "Its record lists a doubt.", "r²SCAN": 0.19, "PBEsol": 0.29, "RPBE": 0.24}, {"member": "Ge", "note": "Its record lists a doubt.", "r²SCAN": 0.41, "PBEsol": 0.48, "RPBE": 0.4}, {"member": "Y", "r²SCAN": 1.03, "PBEsol": 0.65, "RPBE": 1.04}, {"member": "Zr", "note": "Its record lists a doubt.", "r²SCAN": 0.35, "PBEsol": 0.02, "RPBE": 0.44}, {"member": "Nb", "r²SCAN": 0.05, "PBEsol": 0.08, "RPBE": 0.03}, {"member": "Mo", "r²SCAN": 0.01, "PBEsol": 0.0, "RPBE": 0.02}, {"member": "Ru", "r²SCAN": 0.35, "PBEsol": 0.3, "RPBE": 0.34}, {"member": "Rh", "r²SCAN": 0.19, "PBEsol": 0.27, "RPBE": 0.21}, {"member": "Pd", "note": "Its record lists a doubt.", "r²SCAN": 0.14, "PBEsol": 0.12, "RPBE": 0.13}, {"member": "Ag", "r²SCAN": 0.27, "PBEsol": 0.32, "RPBE": 0.29}, {"member": "In", "r²SCAN": 0.41, "PBEsol": 0.62, "RPBE": 0.47}, {"member": "Sn", "r²SCAN": 0.52, "PBEsol": 0.74, "RPBE": 0.58}, {"member": "Sb", "r²SCAN": 0.63, "PBEsol": 0.69, "RPBE": 0.64}, {"member": "La", "note": "The pair falls from its start with hardly any barrier, so that is no resting place."}, {"member": "Hf", "r²SCAN": 0.11, "PBEsol": 0.13, "RPBE": 0.11}, {"member": "Ta", "r²SCAN": -0.04, "PBEsol": 0.03, "RPBE": 0.0}, {"member": "Re", "r²SCAN": 0.28, "PBEsol": 0.24, "RPBE": 0.28}, {"member": "Ir", "note": "Its record lists a doubt.", "r²SCAN": 0.21, "PBEsol": 0.34, "RPBE": 0.19}, {"member": "Pt", "note": "Its record lists a doubt.", "r²SCAN": 0.31, "PBEsol": 0.43, "RPBE": 0.29}, {"member": "Au", "r²SCAN": 0.3, "PBEsol": 0.34, "RPBE": 0.31}, {"member": "Bi", "note": "Its record lists a doubt.", "r²SCAN": 1.1, "PBEsol": 0.91, "RPBE": 1.17}]}, {"quantity": "the hop's barrier, in eV", "methods_and_checks": ["Plane-wave PAW DFT, on paths that a learned potential proposed, in cells of 100 to 120 atoms that learned potentials quenched. The other methods are single points on them, and PBEsol's and RPBE's are scaled to their own volumes. This sort of host hasn't been checked. In metallic glasses, changes between guests in the main method's mean activation over the host's own atom missed those in measured activation energies of diffusion by 105% of their size. Sites differ, and one guest's barriers in one host scatter by a median 60% of their mean."], "members": [{"member": "Li", "r²SCAN": 0.52, "PBEsol": 0.63, "RPBE": 0.54}, {"member": "Be", "r²SCAN": 1.74, "PBEsol": 2.31, "RPBE": 1.62}, {"member": "B", "note": "Its record lists a doubt.", "r²SCAN": 2.74, "PBEsol": 2.87, "RPBE": 2.64}, {"member": "Na", "note": "The guest hardly rests at its start, as its path rises by under 0.05 eV, on the band or in the single points."}, {"member": "Mg", "r²SCAN": 0.89, "PBEsol": 0.91, "RPBE": 0.92}, {"member": "Al", "r²SCAN": 1.89, "PBEsol": 1.8, "RPBE": 1.87}, {"member": "Si", "r²SCAN": 2.43, "PBEsol": 2.48, "RPBE": 2.27}, {"member": "P", "note": "Its record lists a doubt.", "r²SCAN": 2.9, "PBEsol": 3.04, "RPBE": 2.87}, {"member": "K", "note": "The guest hardly rests at its start, as its path rises by under 0.05 eV, on the band or in the single points."}, {"member": "Ti", "r²SCAN": 1.41, "PBEsol": 1.59, "RPBE": 1.38}, {"member": "V", "PBEsol": 1.96, "RPBE": 1.72}, {"member": "Cr"}, {"member": "Mn"}, {"member": "Fe"}, {"member": "Co"}, {"member": "Ni"}, {"member": "Cu", "note": "From both sites the guest relaxed to within 1 Å of one place, so it makes no hop between them."}, {"member": "Zn", "note": "From both sites the guest relaxed to within 1 Å of one place, so it makes no hop between them."}, {"member": "Ga", "note": "Its record lists a doubt.", "r²SCAN": 2.01, "PBEsol": 2.03, "RPBE": 2.02}, {"member": "Ge", "note": "Its record lists a doubt.", "r²SCAN": 2.49, "PBEsol": 2.58, "RPBE": 2.36}, {"member": "Y", "r²SCAN": 0.66, "PBEsol": 0.56, "RPBE": 0.69}, {"member": "Zr", "note": "Its record lists a doubt.", "r²SCAN": 1.27, "PBEsol": 1.04, "RPBE": 1.31}, {"member": "Nb", "r²SCAN": 1.8, "PBEsol": 1.9, "RPBE": 1.74}, {"member": "Mo", "r²SCAN": 2.38, "PBEsol": 2.49, "RPBE": 2.23}, {"member": "Ru", "r²SCAN": 2.28, "PBEsol": 2.55, "RPBE": 2.15}, {"member": "Rh", "PBEsol": 2.39, "RPBE": 2.27}, {"member": "Pd", "note": "Its record lists a doubt.", "PBEsol": 1.84, "RPBE": 1.76}, {"member": "Ag", "note": "From both sites the guest relaxed to within 1 Å of one place, so it makes no hop between them."}, {"member": "In", "note": "From both sites the guest relaxed to within 1 Å of one place, so it makes no hop between them."}, {"member": "Sn", "note": "From both sites the guest relaxed to within 1 Å of one place, so it makes no hop between them."}, {"member": "Sb", "note": "From both sites the guest relaxed to within 1 Å of one place, so it makes no hop between them."}, {"member": "La", "note": "The guest hardly rests at its start, as its path rises by under 0.05 eV, on the band or in the single points."}, {"member": "Hf", "r²SCAN": 1.43, "PBEsol": 1.56, "RPBE": 1.32}, {"member": "Ta", "r²SCAN": 1.83, "PBEsol": 1.98, "RPBE": 1.82}, {"member": "W", "r²SCAN": 2.74, "PBEsol": 2.79, "RPBE": 2.66}, {"member": "Re", "r²SCAN": 3.15, "PBEsol": 3.29, "RPBE": 2.97}, {"member": "Ir", "note": "Its record lists a doubt.", "r²SCAN": 2.06, "PBEsol": 2.15, "RPBE": 2.0}, {"member": "Pt", "note": "Its record lists a doubt.", "r²SCAN": 1.61, "PBEsol": 1.58, "RPBE": 1.5}, {"member": "Au", "note": "From both sites the guest relaxed to within 1 Å of one place, so it makes no hop between them."}, {"member": "Bi", "note": "Its record lists a doubt.", "r²SCAN": 2.26, "PBEsol": 1.87, "RPBE": 2.15}]}, {"quantity": "the energy of forming the vacancy beside the guest and making the hop, over that for the host's own atom, in eV", "methods_and_checks": ["Plane-wave PAW DFT, on paths that a learned potential proposed, in cells of 100 to 120 atoms that learned potentials quenched. The other methods are single points on them, and PBEsol's and RPBE's are scaled to their own volumes. This sort of host hasn't been checked. In metallic glasses, changes between guests in the main method's mean activation over the host's own atom missed those in measured activation energies of diffusion by 105% of their size. Sites differ, and one guest's barriers in one host scatter by a median 60% of their mean."], "members": [{"member": "Li", "r²SCAN": -2.14, "PBEsol": -1.96, "RPBE": -2.03}, {"member": "Be", "r²SCAN": -1.44, "PBEsol": -0.99, "RPBE": -1.54}, {"member": "B", "note": "Its record lists a doubt.", "r²SCAN": -0.01, "PBEsol": -0.04, "RPBE": -0.12}, {"member": "Na", "note": "The guest hardly rests at its start, as its path rises by under 0.05 eV, on the band or in the single points."}, {"member": "Mg", "r²SCAN": -1.86, "PBEsol": -1.82}, {"member": "Al", "r²SCAN": -0.94, "RPBE": -0.91}, {"member": "Si", "r²SCAN": -0.32, "PBEsol": -0.49, "RPBE": -0.46}, {"member": "P", "note": "Its record lists a doubt.", "r²SCAN": -0.61, "PBEsol": -0.68, "RPBE": -0.66}, {"member": "K", "note": "The guest hardly rests at its start, as its path rises by under 0.05 eV, on the band or in the single points."}, {"member": "Ti", "r²SCAN": -1.21, "PBEsol": -1.11, "RPBE": -1.19}, {"member": "V", "r²SCAN": -0.88, "PBEsol": -0.68, "RPBE": -0.83}, {"member": "Cr"}, {"member": "Mn"}, {"member": "Fe"}, {"member": "Co"}, {"member": "Ni"}, {"member": "Cu", "note": "From both sites the guest relaxed to within 1 Å of one place, so it makes no hop between them."}, {"member": "Zn", "note": "From both sites the guest relaxed to within 1 Å of one place, so it makes no hop between them."}, {"member": "Ga", "note": "Its record lists a doubt.", "r²SCAN": -0.92, "PBEsol": -1.05, "RPBE": -0.88}, {"member": "Ge", "note": "Its record lists a doubt.", "r²SCAN": -0.67, "PBEsol": -0.7, "RPBE": -0.69}, {"member": "Y", "r²SCAN": -3.11, "PBEsol": -2.88, "RPBE": -3.0}, {"member": "Zr", "note": "Its record lists a doubt.", "r²SCAN": -1.82, "RPBE": -1.8}, {"member": "Nb", "r²SCAN": -0.99, "PBEsol": -0.98, "RPBE": -0.95}, {"member": "Mo", "r²SCAN": -0.37, "PBEsol": -0.3, "RPBE": -0.45}, {"member": "Ru", "r²SCAN": -0.8, "PBEsol": -0.55, "RPBE": -0.85}, {"member": "Rh", "PBEsol": -0.67, "RPBE": -0.6}, {"member": "Pd", "note": "Its record lists a doubt.", "PBEsol": -1.07, "RPBE": -1.02}, {"member": "Ag", "note": "From both sites the guest relaxed to within 1 Å of one place, so it makes no hop between them."}, {"member": "In", "note": "From both sites the guest relaxed to within 1 Å of one place, so it makes no hop between them."}, {"member": "Sn", "note": "From both sites the guest relaxed to within 1 Å of one place, so it makes no hop between them."}, {"member": "Sb", "note": "From both sites the guest relaxed to within 1 Å of one place, so it makes no hop between them."}, {"member": "La", "note": "The guest hardly rests at its start, as its path rises by under 0.05 eV, on the band or in the single points."}, {"member": "Hf", "r²SCAN": -1.42, "PBEsol": -1.37, "RPBE": -1.44}, {"member": "Ta", "r²SCAN": -0.88, "PBEsol": -0.83, "RPBE": -0.84}, {"member": "Re", "r²SCAN": 0.13, "PBEsol": 0.25, "RPBE": 0.03}, {"member": "Ir", "note": "Its record lists a doubt.", "r²SCAN": -0.89, "PBEsol": -0.98, "RPBE": -0.84}, {"member": "Pt", "note": "Its record lists a doubt.", "r²SCAN": -1.44, "PBEsol": -1.64, "RPBE": -1.44}, {"member": "Au", "note": "From both sites the guest relaxed to within 1 Å of one place, so it makes no hop between them."}, {"member": "Bi", "note": "Its record lists a doubt.", "r²SCAN": -1.58, "PBEsol": -1.83, "RPBE": -1.67}]}]}